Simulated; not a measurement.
{"material": "amorphous B₅₅Al₂₄Ge₁₂Si₉ oxide", "nominal_atomic_percent": {"Al": 9.21, "B": 21.11, "Ge": 4.61, "O": 61.61, "Si": 3.45}, "how_its_cells_were_made": "The learned potential PET-MAD-S 1.6 cooled 6 melts of about 99 atoms (starting temperature 3300 to 3800 K) at 90 to 100 K/ps, with its pressure corrected to DFT's, to 45% of their starting temperature, and then to 300 K in a few ps. VASP, in r²SCAN+rVV10 without spin, then relaxed each glass's atoms and volume at 0 K. Springs kept the hot anions from pairing. So fast a quench leaves more disorder than a real glass has, and the composition may really crystallise or unmix.", "caution": "Some of these results are doubtful; see the notes after them.", "cells": 6, "density": {"method": "The volume that VASP's r²SCAN+rVV10 gave after the learned potential's quench.", "known_error": "It was 4% from the measured density (root mean square) in 45 oxide glasses and dense films.", "caution": "Some of these results are doubtful; see the notes after them.", "g_per_cm3": 2.37, "notes_on_the_results": {"caution": ["In cell 1, 9.8% of the volume lies over 2.2 Å from any atom, where another cell of this glass has 3%. Such holes can put the density, the conductivity and the dielectric constants far under a dense film's."]}}, "thermal_conductivity": {"method": "Calculated by the harmonic theory of Allen and Feldman, in r²SCAN+rVV10 without spin, by our plane-wave PAW DFT code. That relaxed each cell's atoms again at its volume, to 0.003 eV/Å, and found its force constants by perturbation theory, at 500 eV and Γ. They were interpolated to 4×4×4 wavevectors, with the long-ranged forces of the Born charges. A mode's diffusivity sums its couplings to the others by the heat flux, and we gave that sum's delta function a Gaussian's standard deviation of 1.7 to 1.8 meV, which is four spacings of the lower half of the modes. The modes have Bose–Einstein statistics, and the structure is frozen at every temperature. Anharmonicity, the long free paths of sound waves, any electrons' heat and a film's interfaces are left out.", "known_error": "It usually reads low, and it failed its check on films. For about 55 bulk oxide glasses at room temperature, it gave a median 0.8 of the measured value, and 0.65 to 1.1 for eight in ten. About a quarter of those were measured as diffusivities, which we multiplied by our own heat capacities. For 19 oxide and nitride films the median was 0.8 too, but that range was 0.5 to 1.6, and it predicted the changes between one laboratory's films no better than assuming none. In–Zn and In–Ga–Zn oxides read 0.45 to 0.75, and no oxide of Hf or Zr could be checked. Other temperatures are nearly unchecked, and the cold values can be much lower still, as Si₃N₄'s was at 100 K.", "numerical_tests": "In tests on three to fourteen oxide cells each, other k-points, a higher cutoff or HSE06 moved the value at 300 K by under 2%. Twice the atoms moved Al₂O₃'s by 2%, and SiO₂'s by −1 ± 8%. VASP's force constants, with our own sum, agreed within 3% in two cells.", "cautions": ["Some of these results are doubtful; see the notes after them."], "at_300_k_w_per_m_k": 0.608, "its_standard_error_over_the_cells": 0.03, "by_cell_at_300_k_w_per_m_k": {"1": 0.532, "2": 0.557, "3": 0.636, "4": 0.724, "5": 0.549, "6": 0.647}, "thermal_diffusivity_at_300_k_mm2_per_s": 0.339, "by_temperature_w_per_m_k": {"100 K": 0.325, "150 K": 0.431, "200 K": 0.507, "250 K": 0.564, "300 K": 0.608, "400 K": 0.671, "500 K": 0.713, "600 K": 0.743}, "notes_on_the_results": {"cautions": ["In cells 3 and 6, some interpolated modes away from Γ are imaginary, and are left out."]}}, "minimum_thermal_conductivity": {"method": "Cahill and Pohl's formula, for comparison, with the speeds of sound from Voigt's averages of VASP's r²SCAN+rVV10 elastic constants. For those a learned potential proposed how the ions follow a strain.", "known_error": "For about 75 oxides and nitrides, the value at 300 K was a median 1.0 times the measured one, and 0.7 to 1.6 for eight in ten. Such cells' Young's moduli average about a fifth under the measured ones, so the speeds are probably a tenth low.", "longitudinal_and_transverse_speeds_km_per_s": [4.71, 2.7], "at_300_k_w_per_m_k": 0.91, "at_high_temperature_w_per_m_k": 1.0}, "thermodynamics": {"method": "Our harmonic sums over the same r²SCAN+rVV10 modes of our DFT code, at constant volume.", "known_error": "They weren't checked against measurements. They leave out anharmonicity, expansion, the glass transition and the configurational entropy.", "heat_capacity_j_per_g_k": {"100 K": 0.289, "150 K": 0.432, "200 K": 0.557, "250 K": 0.664, "300 K": 0.756, "400 K": 0.899, "500 K": 1.0, "600 K": 1.07}, "vibrational_entropy_at_300_k_j_per_k_and_mole_of_atoms": 14.4, "zero_point_energy_mev_per_atom": 112.0}, "vibrations": {"method": "Our sums over the same harmonic r²SCAN+rVV10 modes and Allen–Feldman diffusivities of our DFT code, with the cells pooled. A participation ratio is 1 where all atoms share a mode's energy equally.", "known_error": "They weren't checked against measurements. In four cells of various glasses, VASP's wavenumbers agreed within about 5 cm⁻¹ (root mean square). So small a cell describes the lowest band poorly, and overstates a localised mode's participation ratio.", "columns": ["per cent of the modes", "their mean diffusivity in mm²/s", "per cent of the conductivity at 300 K", "their mean participation ratio at Γ", "per cent of the infrared intensity at Γ, by the Born charges of every cell"], "by_wavenumber_per_cm": {"0 to 100": [7.2, 0.64, 23.7, 0.4, 0.1], "100 to 200": [12.4, 0.449, 27.4, 0.39, 0.6], "200 to 300": [11.3, 0.359, 18.7, 0.38, 1.9], "300 to 400": [9.2, 0.289, 10.9, 0.35, 2.7], "400 to 500": [7.6, 0.229, 6.2, 0.34, 3.5], "500 to 600": [7.3, 0.192, 4.2, 0.31, 4.2], "600 to 700": [10.1, 0.169, 4.1, 0.26, 6.8], "700 to 800": [7.5, 0.164, 2.4, 0.26, 6.6], "800 to 900": [4.5, 0.112, 0.8, 0.16, 4.7], "900 to 1000": [3.7, 0.104, 0.4, 0.12, 6.2], "1000 to 1100": [3.9, 0.091, 0.3, 0.11, 7.5], "1100 to 1200": [2.6, 0.098, 0.2, 0.11, 6.4], "1200 to 1300": [3.4, 0.151, 0.2, 0.11, 15.2], "1300 to 1400": [3.5, 0.223, 0.3, 0.11, 13.4], "1400 to 1500": [3.5, 0.239, 0.2, 0.11, 12.9], "1500 to 1600": [1.8, 0.147, 0.0, 0.06, 5.6], "1600 to 1700": [0.3, 0.068, 0.0, 0.03, 1.0], "1900 to 2000": [0.1, 0.042, 0.0, 0.02, 0.3], "2000 to 2100": [0.1, 0.012, 0.0, 0.02, 0.3]}}, "dielectric_response": {"method": "Perturbation theory in r²SCAN+rVV10 by our DFT code, on a shifted 2×2×2 mesh, with the ions' part from the harmonic modes at Γ. One soft mode can dominate that part in a cell, so these are medians over every cell.", "known_error": "These weren't themselves checked against measurements. In 356 oxide cells both constants were a median 2% above those of a method in VASP, whose static constant erred by about 25% against measured oxides. That one was 1.6 to 1.8 times too high for five of nine films with much La or Zr, and only 0.4 to 0.6 of the four highest measured constants, those of Nb₂O₅, SrTa₂O₆, LaLuO₃ and a bismuth borate.", "electronic_dielectric_constant": 2.29, "static_dielectric_constant": 4.65, "mean_born_charges_e": {"Al": 2.75, "B": 2.19, "Ge": 3.2, "O": -1.57, "Si": 3.25}}, "notes_on_the_results": {"caution": ["In these cells, as last relaxed in r²SCAN+rVV10 by our DFT code, boron has only two neighbours within 2 Å at 2 of 126 sites. The learned potential's fast quench often leaves such atoms, which a real glass needn't have. In r²SCAN+rVV10, cells with them typically have a harmonic mode at 1,800 to 2,100 cm⁻¹, which cells without them lack."]}, "run_times": ["r²SCAN+rVV10 relaxation, perturbation theory with a field and Allen–Feldman sums in our DFT code, 6 runs (99 atoms): 371 to 450 s each on 16 vCPUs (AMD EPYC)."]}